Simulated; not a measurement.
{"formula": "KBi3O4Cl2", "space_group": "Amm2", "property": "orbital make-up of the electronic states", "method": {"name": "r²SCAN, with Löwdin's projections of the states", "program": "our DFT code", "known_error": "In our tests on 61 crystals, our DFT code and VASP agreed within 0.05 eV on a centre and 1 point on a share nine times in ten, but another choice of orbitals often changes a share by 10 to 60% of itself, and typically moves a centre by 0.1 eV, or by 0.3 for an early metal's d and 0.7 for a metal's p."}, "notes": ["Our DFT code projects the states on free atoms' orbitals, made orthogonal by Löwdin's method, and our own script averages over energy, so counts and shares are approximate.", "A shell's centre is the mean energy of the middle 80% of its filled states, over all its element's atoms, and its marks are the means around their 10% and 90% points. Its count includes its share of the bonds, so a formally empty shell has one too.", "What a shell has below the lowest energy that is counted, as in the 2s bands of N, O and F, is left out, so its count can be short.", "Energies are from the valence-band top, and states are counted down to −12 eV, or −17 for K 3p and Bi 6s. A shell may have gaps between its marks, so its centre is a mean and needn't be a level. Weight in a distant band can pull a mark far out, and the centre too.", "The shares of the highest filled and the lowest empty state are means over any states that are degenerate with them. Those within 0.3 eV can differ, since a flatter band nearby can outweigh that state.", "The rest of the states lies in shells that aren't named, such as most elements' outer s, or in no orbital, as between the atoms. Most metals' empty p shells aren't projected on, so their neighbours' counts and shares take in part of that weight.", "These states are calculated without spin–orbit coupling, which would split Bi 6p.", "The remaining notes are on the crystal's structure and ground state.", "With spin–orbit coupling a gap in r²SCAN is usually too narrow, so it needn't be nearer the real one than the gap without."], "values": {"filled_shells": {"K 3p": {"electrons_per_atom": 6.0, "centre_eV": -11.17, "lower_mark_eV": -11.2, "upper_mark_eV": -11.1}, "Bi 6s": {"electrons_per_atom": 1.7, "centre_eV": -8.03, "lower_mark_eV": -9.8, "upper_mark_eV": -1.0}, "Bi 6p": {"electrons_per_atom": 1.4, "centre_eV": -2.95, "lower_mark_eV": -4.3, "upper_mark_eV": -0.9}, "O 2p": {"electrons_per_atom": 5.0, "centre_eV": -2.06, "lower_mark_eV": -5.4, "upper_mark_eV": -0.4}, "Cl 3p": {"electrons_per_atom": 5.7, "centre_eV": -1.41, "lower_mark_eV": -2.7, "upper_mark_eV": -0.8}}, "shares_within_0.3_eV_of_the_valence_band_top_percent": {"O 2p": 62, "Cl 3p": 16, "Bi 6s": 13, "Bi 6p": 7, "the rest": 2}, "shares_within_0.3_eV_of_the_conduction_band_bottom_percent": {"Bi 6p": 74, "O 2p": 4, "Bi 6s": 4, "Cl 3p": 3, "the rest": 15}, "shares_of_the_highest_filled_state_percent": {"O 2p": 47, "Cl 3p": 28, "Bi 6s": 15, "Bi 6p": 8, "the rest": 2}, "shares_of_the_lowest_empty_state_percent": {"Bi 6p": 78, "Cl 3p": 3, "Bi 6s": 2, "O 2p": 1, "the rest": 16}}, "structure": {"cell": {"a": 5.561, "b": 5.552, "c": 12.744}, "sites": [["K", "2a", 0, 0, 0], ["Bi", "2a", 0, 0, 0.2806], ["Bi", "2b", 0.5, 0, 0.4537], ["Bi", "2b", 0.5, 0, 0.7787], ["O", "8f", 0.2607, 0.2393, 0.3641], ["Cl", "2a", 0, 0, 0.633], ["Cl", "2b", 0.5, 0, 0.1209]], "relaxed_in": "r²SCAN", "starting_structure": "a calculated one, made by putting other elements into a structure from the Materials Project or the Crystallography Open Database and relaxing it with the learned potential PET-OMat"}, "ground_state": {"method": "r²SCAN", "program": "our DFT code", "energy_above_hull_meV_per_atom": 9, "magnetic_order": "none"}, "notes_on_the_results": {"notes": ["The highest energy at which K 3p holds most of the states is −11.09 eV, and the next band begins 1.00 eV above that.", "The remaining notes are on the crystal's structure and ground state.", "The crystal lies 9 meV per atom above another structure of this formula, one built by analogy with a form of LiBi₃O₄Cl₂, in space group Cmcm.", "Without spin–orbit coupling, a wide gap in r²SCAN of an oxide of Bi is typically within about 10% of the measured edge of absorption."]}, "run_times": {"this_property": ["Our DFT code, r²SCAN single point with density of states (10 atoms, 5×5×5 k-mesh, 1,210-point k-mesh for the density of states): 50 s on 16 vCPUs (Intel Xeon)."]}}